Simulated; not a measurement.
{"formula": "Mg3Ti2Al18", "space_group": "Fd-3m", "property": "surface energy and work function", "of": {"face": "(1 1 1)", "terminations": ["3 Al, with Mg3Ti at 0.48 Å beneath it as cut", "Mg, with 3 Al at 0.70 Å beneath it as cut"]}, "method": {"name": "r²SCAN on a slab", "program": "dft", "known_error": "In our r²SCAN tests, work functions were 0.2 eV too low on average and up to 0.7 (37 faces of 16 crystals), and five elements' mean surface energies within 21% of measurement; compounds' are untested."}, "notes": ["The surface stress is rough: in our test on one face of a metal, it went from 0.8 to 1.9 N/m with the mesh and the thickness.", "The cut breaks 22.6 Mg–Al (3.13 to 3.24 Å), 19.3 Al–Al (2.73 to 2.87 Å), 3.2 Mg–Mg (3.17 Å) and 3.2 Ti–Al (2.60 Å) bonds per nm², for the two new faces together.", "The slab's two sides differ, so its energy and stress are their means, and any pair of numbers is in the order of the terminations.", "The slab is bare and stoichiometric. A learned potential (PET-OMat) chose its cut and starting positions, from which r²SCAN relaxed it, with its middle held. A reconstruction may have been missed, and no other thickness was tried."], "values": {"mean_surface_energy_J_per_m2": 1.2, "work_function_eV": [4.13, 4.23], "mean_tensile_surface_stress_averaged_over_directions_N_per_m": 1.6, "outer_atoms_move_out_from_slab_middle_A": [{"Al": -0.06}, {"Mg": -0.56}]}, "structure": {"origin_choice": 2, "cell": {"a": 14.657}, "sites": [["Mg", "8a", 0.125, 0.125, 0.125], ["Mg", "16c", 0, 0, 0], ["Ti", "16d", 0.5, 0.5, 0.5], ["Al", "48f", 0.4865, 0.125, 0.125], ["Al", "96g", 0.0589, 0.0589, 0.3253]], "relaxed_in": "r²SCAN", "starting_structure": "a calculated one from the Materials Project", "slab": {"atoms": 92, "thickness_A": 16.9, "surface_cell": {"a": 10.36, "b": 10.36, "gamma": 120.0}}}, "ground_state": {"method": "r²SCAN", "program": "dft", "energy_above_hull_meV_per_atom": 0, "magnetic_order": "none"}, "notes_on_the_results": {"notes": ["Another cut of this face gives 1.16 J/m², as the mean of its two sides."]}, "run_times": {"this_property": ["The learned potential PET-OMat, first guess at the structure, which DFT may not use (46 atoms): 9 s on 4 vCPUs (AMD EPYC).", "The learned potential PET-OMat, screening and relaxations of candidate slabs, 4 runs: from 56 s (at most 112 atoms, 1 face) to 3.0 min (at most 200 atoms, 4 faces) on 16 vCPUs (Intel Xeon), summing to 7.2 min.", "r²SCAN relaxation in a fixed cell, 5 runs (92 atoms, cell with vacuum): from 58 s (16 k-points, 5 steps) to 2.1 min (16 k-points, 7 steps) on 16 vCPUs (AMD EPYC), summing to 8.4 min.", "r²SCAN single point, 8 runs: from 60 s (92 atoms, 36 k-points, cell with vacuum) to 3.0 min (92 atoms, 24 k-points, cell with vacuum) on 16 vCPUs (AMD EPYC), summing to 13 min.", "Together these used 7.7 vCPU-hours.", "These runs were for 5 cuts of its faces together."]}}